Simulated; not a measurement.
{"material": "amorphous Al₆₀La₄₀ oxynitride with 44% N", "family": "silicate glasses and oxynitrides", "design": {"base": "Al", "second": "La", "second_percent": 40, "third": null, "third_percent": 0, "fourth": null, "fourth_percent": 0, "nitrogen": 44}, "nominal_atomic_percent": {"Al": 26.91, "La": 17.94, "N": 24.26, "O": 30.88}, "method": "One cell of this glass, which learned potentials quenched from the melt and DFT then relaxed. One cell's values scatter about the glass's. Springs kept the hot anions from pairing. So fast a quench leaves more disorder than a real glass has, and the composition may really crystallise or unmix. VASP then calculated the cells in r²SCAN+rVV10 at one k-point, without spin. A cell counts as relaxed if no force is over 0.15 eV/Å. A learned potential proposes how the ions follow a strain or a field, and directions in which it slides are pinned. That can leave one cell's modulus a fifth too high. The moduli are Voigt's averages, an upper bound. Neighbours are counted within 1.32 times the cation's usual distance to its three nearest anions, and their means are over the cations. The mean bond length averages each kind of bond's median. The formation energy is from the elements' crystals and molecules, whose runs had their own cutoff and k-meshes, with no correction. The electrons' responses are plain r²SCAN's. The spectrum is of independent electrons on a finer mesh, with the empty bands raised by HSE06's shift. Tauc's line is fitted where α is 30,000 to 200,000 per cm, and no gap is given where it ends well below the cells' lowest transitions. The index is at 633 nm, from ε∞ in a finite field, with that spectrum's dispersion.", "check_against_measurements": {"summary": "Against measurements on dense films and bulk glasses of oxides and oxynitrides, this method's mean error, and its root-mean-square error in a change, were: density 1% low and 5% (45 cases); Young's modulus 18% low and 21% (29 cases); index 1% high and 3% (34 cases); dielectric constant κ 3% low and 37% (76 cases); Tauc gap 13% low and 23% (31 cases, and 1 with no value). Over amorphous materials of all sorts, they were 1% high and 2% for 50 bond lengths, and 1% high and 13% for 53 coordination numbers. No formation energy or thermal conductivity was compared.", "properties": {"density": {"bar": "met", "least_change_taken_as_resolved": "12%"}, "Young's modulus": {"bar": "missed, with an error in a change of 21% (23% among films), against a bar of 11% and 64% for predicting no change", "least_change_taken_as_resolved": "26%"}, "refractive index": {"bar": "missed, with an error in a change of 4.1% among films, against a bar of 3.5% and 19% for predicting no change", "least_change_taken_as_resolved": "7%"}, "dielectric constant κ": {"bar": "missed, with an error in a change of 37% (45% among films), against a bar of 15% and 90% for predicting no change", "least_change_taken_as_resolved": "45%"}, "Tauc gap": {"bar": "missed, with an error in a change of 23%, against a bar of 9% and 39% for predicting no change", "least_change_taken_as_resolved": "26%"}, "mean bond length": {"bar": "missed, with an error in a change of 2.7% among films, against a bar of 2% and 22% for predicting no change", "least_change_taken_as_resolved": "4%"}, "mean coordination number": {"bar": "missed, with an error in a change of 13% (15% among films), against a bar of 10% and 69% for predicting no change", "least_change_taken_as_resolved": "17%"}}}, "known_limit": "In the comparison with measurements, five of nine films with much La or Zr had a calculated κ of 1.6 to 1.8 times the measured one, though two of LaLuO₃ had a third too little. So a rise in κ that comes from adding either may not be real.", "atoms_in_the_cell": {"Al": 26, "La": 18, "N": 24, "O": 30}, "density_g_per_cm3": 4.722, "youngs_modulus_gpa": 110.486, "mean_coordination": 5.023, "mean_bond_length_angstrom": 2.208, "formation_energy_ev_per_atom": -2.513, "static_dielectric_constant": 19.148, "refractive_index": 2.098, "tauc_gap_ev": 3.696, "bulk_modulus_gpa": 93.688, "shear_modulus_gpa": 42.382, "electronic_dielectric_constant": 4.214, "hse06_gap_between_levels_at_gamma_ev": 3.112, "failures": [], "structure_from_the_learned_potential": {"cubic_cell_side_angstrom": 11.244, "positions_angstrom": {"Al": [[3.456, 7.917, 9.59], [7.442, 0.629, 1.246], [9.268, 7.531, 1.533], [10.374, 1.573, 8.353], [5.743, 6.358, 5.501], [7.647, 10.09, 6.863], [6.853, 0.433, 4.883], [7.5, 5.673, 0.73], [3.342, 4.523, 6.084], [7.679, 2.168, 7.101], [8.347, 5.014, 5.938], [2.228, 6.616, 7.702], [9.735, 11.107, 5.915], [1.043, 9.286, 0.882], [2.402, 2.929, 3.57], [3.609, 9.282, 0.636], [8.913, 6.168, 3.742], [3.754, 8.398, 3.17], [3.206, 4.41, 9.419], [6.173, 8.744, 0.493], [10.06, 9.034, 4.526], [0.445, 3.548, 9.918], [6.105, 3.538, 0.052], [8.796, 4.364, 9.199], [10.715, 0.795, 0.1], [9.208, 0.071, 2.919]], "La": [[1.542, 10.567, 8.471], [7.081, 7.399, 9.013], [3.421, 5.442, 1.167], [0.391, 6.678, 10.561], [1.577, 10.651, 4.208], [10.208, 7.233, 7.076], [6.873, 8.63, 3.679], [5.554, 0.143, 9.9], [3.966, 1.577, 6.792], [5.807, 4.501, 8.121], [9.111, 9.663, 10.464], [2.586, 1.716, 0.035], [0.429, 3.903, 6.263], [10.726, 4.002, 1.749], [4.607, 0.208, 2.636], [1.065, 6.549, 3.853], [4.239, 9.001, 6.413], [6.001, 3.779, 3.786]], "N": [[4.988, 8.74, 10.308], [0.499, 2.727, 8.331], [5.06, 8.893, 1.937], [2.239, 8.359, 10.953], [7.348, 4.648, 10.353], [2.058, 5.774, 6.034], [10.605, 8.47, 0.673], [10.349, 10.889, 4.182], [7.373, 0.039, 3.138], [8.351, 5.474, 7.738], [5.059, 4.699, 5.708], [9.122, 9.288, 6.131], [9.316, 0.638, 1.228], [7.611, 7.584, 0.492], [10.004, 5.458, 5.117], [2.53, 8.461, 7.987], [7.301, 5.99, 4.614], [3.579, 6.141, 9.02], [8.092, 0.621, 6.269], [1.974, 4.159, 10.696], [8.972, 5.632, 1.918], [9.197, 7.993, 3.324], [6.204, 1.803, 0.648], [2.271, 9.383, 2.285]], "O": [[4.627, 3.658, 10.282], [3.432, 3.708, 7.76], [5.841, 7.155, 7.089], [0.423, 8.495, 5.013], [10.879, 0.438, 7.066], [8.876, 2.627, 8.364], [10.211, 0.402, 9.677], [7.664, 3.386, 5.832], [9.46, 7.867, 9.166], [10.258, 4.566, 10.207], [3.14, 6.742, 2.954], [0.855, 5.747, 1.559], [0.888, 10.988, 0.212], [6.311, 10.091, 5.654], [3.92, 11.064, 0.44], [2.685, 2.988, 5.341], [4.92, 7.629, 4.577], [0.821, 3.701, 3.632], [0.206, 2.358, 0.081], [6.02, 4.825, 1.401], [7.017, 10.367, 0.317], [3.712, 3.702, 2.688], [2.469, 1.292, 2.901], [2.649, 10.976, 6.493], [6.09, 2.083, 7.913], [3.323, 0.73, 9.127], [5.462, 1.497, 4.717], [7.225, 9.838, 8.531], [3.853, 9.887, 4.283], [0.598, 6.136, 8.274]]}}, "structure_relaxed_by_dft": {"cubic_cell_side_angstrom": 11.221, "positions_angstrom": {"Al": [[3.451, 7.881, 9.585], [7.448, 0.651, 1.243], [9.243, 7.503, 1.537], [10.341, 1.579, 8.32], [5.722, 6.368, 5.504], [7.629, 10.089, 6.857], [6.836, 0.458, 4.87], [7.478, 5.658, 0.719], [3.314, 4.513, 6.084], [7.657, 2.18, 7.068], [8.318, 5.026, 5.932], [2.22, 6.583, 7.698], [9.716, 11.076, 5.897], [1.073, 9.229, 0.881], [2.379, 2.913, 3.555], [3.64, 9.234, 0.64], [8.873, 6.162, 3.736], [3.748, 8.394, 3.171], [3.175, 4.413, 9.394], [6.185, 8.721, 0.48], [10.024, 9.01, 4.505], [0.441, 3.53, 9.903], [6.064, 3.53, 0.06], [8.76, 4.339, 9.185], [10.737, 0.787, 0.086], [9.199, 0.082, 2.908]], "La": [[1.518, 10.583, 8.464], [7.15, 7.381, 8.97], [3.377, 5.491, 1.118], [0.356, 6.628, 10.558], [1.575, 10.623, 4.188], [10.289, 7.225, 7.033], [6.843, 8.625, 3.702], [5.572, 0.128, 9.87], [3.96, 1.582, 6.785], [5.761, 4.526, 8.116], [9.144, 9.65, 10.473], [2.675, 1.763, 0.032], [0.391, 3.886, 6.248], [10.652, 3.925, 1.745], [4.612, 0.223, 2.618], [1.042, 6.485, 3.827], [4.198, 8.995, 6.427], [5.941, 3.808, 3.771]], "N": [[4.972, 8.735, 10.291], [0.505, 2.718, 8.312], [5.076, 8.848, 1.932], [2.281, 8.214, 11.014], [7.3, 4.63, 10.324], [2.032, 5.768, 6.024], [10.604, 8.432, 0.719], [10.331, 10.854, 4.17], [7.363, 0.05, 3.126], [8.329, 5.477, 7.738], [5.036, 4.71, 5.727], [9.088, 9.264, 6.111], [9.328, 0.684, 1.226], [7.621, 7.559, 0.45], [9.973, 5.473, 5.115], [2.457, 8.435, 8.013], [7.267, 5.993, 4.611], [3.62, 6.122, 8.968], [8.086, 0.631, 6.247], [1.931, 4.232, 10.663], [8.935, 5.608, 1.92], [9.137, 7.983, 3.314], [6.181, 1.798, 0.656], [2.304, 9.402, 2.273]], "O": [[4.551, 3.617, 10.307], [3.411, 3.704, 7.752], [5.86, 7.197, 7.068], [0.4, 8.442, 4.985], [10.859, 0.441, 7.042], [8.856, 2.643, 8.324], [10.167, 0.433, 9.652], [7.679, 3.385, 5.787], [9.563, 7.887, 9.125], [10.2, 4.496, 10.233], [3.116, 6.748, 2.952], [0.826, 5.673, 1.582], [0.877, 10.881, 0.107], [6.269, 10.112, 5.677], [3.91, 11.028, 0.423], [2.678, 2.991, 5.318], [4.886, 7.622, 4.587], [0.773, 3.636, 3.622], [0.293, 2.326, 0.09], [5.988, 4.83, 1.392], [7.041, 10.343, 0.337], [3.659, 3.703, 2.643], [2.463, 1.281, 2.883], [2.633, 10.955, 6.47], [6.08, 2.082, 7.894], [3.37, 0.716, 9.081], [5.452, 1.528, 4.692], [7.21, 9.849, 8.532], [3.87, 9.881, 4.279], [0.614, 6.029, 8.28]]}}, "run_times": ["melt and quench on the learned potential PET-MAD-S 1.6 (with VASP's single points, to correct its pressure), 6 runs (96 to 98 atoms): 2,959 to 7,155 s each on 4 vCPUs (AMD EPYC, Intel Xeon).", "r²SCAN+rVV10 relaxation in VASP, 6 runs (96 to 98 atoms): 508 to 1,151 s each on 16 vCPUs (AMD EPYC, Intel Xeon).", "r²SCAN response to a field in VASP, 4 runs (96 to 98 atoms): 2,121 to 3,427 s each on 16 vCPUs (AMD EPYC).", "r²SCAN+rVV10 force constants in VASP, 4 runs (96 to 98 atoms): 994 to 1,428 s each on 16 vCPUs (AMD EPYC).", "r²SCAN+rVV10 elastic constants in VASP, 6 runs (96 to 98 atoms): 945 to 1,803 s each on 16 vCPUs (AMD EPYC, Intel Xeon).", "HSE06 levels in VASP, 4 runs (96 to 98 atoms): 234 to 393 s each on 16 vCPUs (AMD EPYC, Intel Xeon).", "r²SCAN optical spectrum in VASP, 4 runs (96 to 98 atoms): 562 to 1,190 s each on 16 vCPUs (AMD EPYC, Intel Xeon)."]}